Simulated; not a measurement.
{"formula": "Rb2LiNiF6", "space_group": "I4/mmm", "property": "band gap", "method": {"name": "HSE06, without phonons or spin–orbit coupling", "program": "dft", "known_error": "In our tests on 44 magnetic insulators of 3d metals, HSE06 missed the measured gap, mostly an edge of absorption, by 0.7 eV on average, and was usually too wide."}, "notes": ["The least direct gap is taken within one spin.", "HSE06's band edges were sought on its k-mesh, at points where the ground state's bands lie at or near their edges, and where its own levels pointed to a narrower gap. So a place that symmetry doesn't fix is usually taken from those bands, and is only rough.", "Excitations within a partly filled d shell can absorb light far below this gap.", "Coordinates of k are in the reciprocal axes of the conventional cell.", "The remaining notes are on the crystal's structure and ground state.", "r²SCAN+U can choose the wrong magnetic order, or give one to a crystal that really has none.", "With a U, an order of the d orbitals can distort a crystal far more than it really does."], "structure": {"cell": {"a": 5.834, "c": 7.954}, "sites": [["Rb", "4d", 0, 0.5, 0.25], ["Li", "2a", 0, 0, 0], ["Ni", "2b", 0, 0, 0.5], ["F", "4e", 0, 0, 0.2427], ["F", "8h", 0.2786, 0.2786, 0]], "relaxed_in": "r²SCAN+U (U = 2.4 eV on Ni)", "starting_structure": "a calculated one from the Materials Project"}, "values": {"band_gap_eV": 3.06, "gap_type": "indirect", "valence_top_at": "Γ", "conduction_bottom_at": "zone-boundary point k = (0.5, 0.5, 0.5)", "least_direct_gap_eV": 3.29, "least_direct_gap_at": "near k = (0.2, 0.2, 0)", "sizes_of_the_largest_moments_within_atomic_spheres_μB": {"Ni": 0.86}}, "ground_state": {"method": "r²SCAN+U", "program": "dft", "energy_above_hull_meV_per_atom": 21, "band_gap_eV": 1.2, "magnetic_order": "ferromagnetic"}, "notes_on_the_results": {"notes": ["Both edges belong to the majority spin.", "The remaining notes are on the crystal's structure and ground state.", "The crystal's relaxation began in space group Fm-3m with 10 atoms in the primitive cell, and didn't keep that symmetry."]}, "run_times": {"this_property": ["HSE06 single point with band energies (10 atoms, 75 k-points, bands at 4 k-points, spin-polarised): 36 s on 16 vCPUs (Intel Xeon)."]}}